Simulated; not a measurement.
{"formula": "CsSr2Br5", "space_group": "Immm", "property": "effective masses", "method": {"name": "r²SCAN+rVV10 without spin–orbit coupling or phonons, as the bare bands' conductivity masses, averaged over each edge's carriers at 300 K", "program": "The DFT code and BoltzTraP2 26.3.1", "known_error": "We have no test on bands as narrow as its holes', whose masses depend strongly on the functional, and whose real carriers often hop as small polarons, while in our tests the electrons' masses of 12 semiconductors were 8% off HSE06's."}, "notes": ["A carrier's mass is the harmonic mean over directions.", "The distance to the next band is the least at one k-point, among the states within 0.1 eV of the edge.", "Coordinates of k are in the reciprocal axes of the conventional cell.", "The remaining notes are on the crystal's structure and ground state.", "The gap of a halide in r²SCAN+rVV10 is typically 25 to 35% too narrow, by our tests."], "caution": "Some of these results are doubtful; see the notes after them.", "structure": {"cell": {"a": 4.606, "b": 7.687, "c": 16.035}, "sites": [["Cs", "2a", 0, 0, 0], ["Sr", "4j", 0.5, 0, 0.3141], ["Br", "2d", 0.5, 0, 0.5], ["Br", "8l", 0, 0.2628, 0.3454]], "relaxed_in": "r²SCAN+rVV10", "starting_structure": "a calculated one from the Alexandria database"}, "values": {"electron_mass_mₑ": 0.57, "electron_masses_by_direction_mₑ": {"along a": 0.47, "along b": 0.61, "along c": 0.65}, "electron_density_of_states_mass_mₑ": 0.84, "effective_density_of_conduction_states_at_300_K_per_cm3": 1.9e+19, "conduction_bottom_at": "Γ", "distance_to_the_next_conduction_band_eV": 0.27, "hole_mass_mₑ": 8.8, "hole_masses_by_direction_mₑ": {"along a": 4.6, "along c": 16, "along b": 17}, "hole_density_of_states_mass_mₑ": 9.4, "effective_density_of_valence_states_at_300_K_per_cm3": 7.2e+20, "valence_top_at": "Γ", "distance_to_the_next_valence_band_eV": 0.12}, "ground_state": {"method": "r²SCAN+rVV10", "program": "dft", "energy_above_hull_meV_per_atom": 28, "magnetic_order": "none"}, "notes_on_the_results": {"notes": ["With spin–orbit coupling the conduction bottom is at the zone-boundary point k = (0, 0, 1), so the electrons' masses may differ from these.", "The remaining notes are on the crystal's structure and ground state.", "The crystal lies 28 meV per atom above another structure of this formula, one built by analogy with a form of Sr₂InBr₅, in space group P2_1/c."]}, "run_times": {"this_property": ["r²SCAN+rVV10 single point with band energies, 2 runs (8 atoms, 45 k-points): 5 s (bands at 1 k-point) and 9 s (bands at 42 k-points) on 4 vCPUs (AMD EPYC).", "r²SCAN+rVV10 single point with band energies, 5 runs (8 atoms, 45 k-points): from 5 s (bands at 109 k-points) to 12 s (bands at 320 k-points) on 16 vCPUs, summing to 43 s.", "BoltzTraP2, band interpolation and Boltzmann transport (8 atoms, 5 bands, 509 irreducible k-points): 14 s on 4 vCPUs (Intel Xeon).", "Together these used 13 vCPU-minutes."]}}